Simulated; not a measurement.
{"formula": "NiPd5Cu2", "space_group": "Pbam", "property": "plasma frequency and Fermi velocity", "method": {"name": "r²SCAN", "program": "The DFT code and BoltzTraP2 26.3.1", "known_error": "In our tests on 28 metals, its plasma frequencies missed the measured ones by 13% in the median and were mostly too high, most of all in the magnets Fe and FeSn, at 1.7 and 2.6 times the measured."}, "notes": ["The sums over the Fermi surface are at 300 K, without spin–orbit coupling. The plasma frequency is Drude's, unscreened. All electrons are taken to have one mean free path λ, which isn't calculated. Correlations that make electrons heavier are left out.", "These are the figures of the magnetic order that is given, and can change much with that order.", "The remaining notes are on the crystal's structure and ground state.", "r²SCAN can give a metal moments that are too large, or that the real one lacks, and can choose the wrong order."], "caution": "Some of these results are doubtful; see the notes after them.", "values": {"plasma_frequency_eV": 4.76, "rms_fermi_velocity_1e5_m_per_s": 4.23, "resistivity_times_mean_free_path_1e-16_ohm_m2": 12.2, "lowest_plasma_frequency_eV": 4.41, "highest_plasma_frequency_eV": 5.14, "resistivity_times_mean_free_path_along_best_axis_1e-16_ohm_m2": 10.9, "resistivity_times_mean_free_path_along_worst_axis_1e-16_ohm_m2": 14.6, "spin_polarisation_of_current_percent": 40}, "structure": {"cell": {"a": 5.333, "b": 10.58, "c": 3.883}, "sites": [["Ni", "2a", 0, 0, 0], ["Pd", "2c", 0, 0.5, 0], ["Pd", "4g", 0.0404, 0.2427, 0], ["Pd", "4h", 0.216, 0.8842, 0.5], ["Cu", "4h", 0.2188, 0.6292, 0.5]], "relaxed_in": "r²SCAN", "starting_structure": "a calculated one from the Alexandria database"}, "ground_state": {"method": "r²SCAN", "program": "dft", "energy_above_hull_meV_per_atom": 18, "magnetic_order": "ferromagnetic"}, "notes_on_the_results": {"notes": ["The plasma frequency is 5.14 eV along a, 4.72 along c and 4.41 along b, with a root mean square of 4.76.", "The resistivity times λ is 10.9 × 10⁻¹⁶ Ω m² along a, 11.6 along c and 14.6 along b, with a harmonic mean of 12.2.", "The mean plasma frequency is 3.99 eV for the majority spin and 2.61 eV for the minority spin, which add in squares. In these sums the two spins have 0.24 and 0.43 states per eV and atom, with root-mean-square velocities of 5.91 and 2.89 × 10⁵ m/s. With one relaxation time, the current's spin polarisation is 40%, in favour of the majority spin.", "A check of the slopes at some points suggests that the interpolation makes the plasma frequency about 4% too low."]}, "run_times": {"this_property": ["r²SCAN single point with band energies, 125 runs (16 atoms, 440 k-points, spin-polarised): from 51 s to 3.8 min (both of those: bands at 252 k-points) on 16 vCPUs, summing to 4.1 h.", "BoltzTraP2, band interpolation and Boltzmann transport, 5 runs (16 atoms, 27 bands): from 11 s (180 irreducible k-points) to 59 s (2,771 irreducible k-points) on 4 vCPUs (AMD EPYC), summing to 2.0 min.", "BoltzTraP2, band interpolation and Boltzmann transport, 2 runs (16 atoms, 27 bands): 3.6 min (7,560 irreducible k-points) and 19 min (15,816 irreducible k-points) on 32 vCPUs (Intel Xeon).", "Together these used 77 vCPU-hours."]}}